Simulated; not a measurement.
{"formula": "Cu3Au8Al2", "space_group": "Cmmm", "property": "relaxed structure and formation energy", "method": {"name": "r²SCAN", "program": "dft", "known_error": "On alloys and other crystals with few anions or none in our tests, it missed measured formation enthalpies by 0.05 eV per atom and volumes by 1.5% on average. Its competing phases and elements may have used any of our builds. Put on one zero, their energies agreed within 0.13 meV per atom in nine of ten, but about one magnetic run in fifty ended in another state."}, "notes": ["A learned potential took the relaxation's first steps, and DFT finished it. No distortion of lower symmetry was looked for, except any that an order of spins or orbitals brings, so the crystal may be unstable against one.", "The values with spin–orbit coupling rest on a further run, with no atom moved. All the others leave it out.", "The hull is built from a list of measured and predicted phases of these elements, in the same method. Most of those were relaxed by a learned potential and then loosely by DFT, which in a few left the potential's cell as it was.", "In our tests the cohesive energies of 22 transition metals missed by 0.4 eV per atom on average, and a compound carries its elements' errors in proportion.", "The states at the Fermi level are averaged over about 0.1 eV.", "A label such as Cu1 counts that element's sites, in the structure's order.", "The formation energy is relative to fcc Cu, fcc Au and fcc Al.", "Our list of phases has no other structure of this formula, so none was compared."], "values": {"formation_energy_eV_per_atom": -0.125, "energy_above_hull_meV_per_atom": 60, "cohesive_energy_eV_per_atom": 3.68, "band_gap_eV": 0.0, "states_at_fermi_level_per_eV_per_atom": 0.32, "unenhanced_sommerfeld_coefficient_mJ_per_K2_per_mol_of_atoms": 0.75, "density_g_per_cm3": 13.65, "volume_Å3_per_atom": 17.03, "magnetic_order": "none", "formation_energy_with_spin_orbit_eV_per_atom": -0.135, "band_gap_with_spin_orbit_eV": 0.0, "states_at_fermi_level_with_spin_orbit_per_eV_per_atom": 0.32, "dimensions_of_bonding": 3, "is_polar": false, "nearest_neighbours_Å": {"Au–Al": 2.56, "Cu–Au": 2.64}, "neighbours": {"Cu1": "8 Au (4 at 2.67 and 4 at 2.70 Å) and 4 Cu at 2.89 Å", "Cu2": "8 Au (4 at 2.64 and 4 at 2.65 Å) and 2 Cu at 2.89 Å", "Au1": "2 Al at 2.57 Å, 4 Cu (2 at 2.65 and 2 at 2.70 Å) and 5 Au (4 at 2.96 and 1 at 3.12 Å)", "Au2": "2 Al at 2.62 Å, 2 Cu at 2.65 Å and 6 Au (4 at 2.95, 1 at 2.99 and 1 at 3.12 Å)", "Au3": "2 Al at 2.56 and 2.66 Å, 3 Cu (2 at 2.64 and 1 at 2.67 Å) and 6 Au at 2.95 to 3.26 Å", "Al": "8 Au at 2.56 to 2.66 Å [cube]"}, "shortest_distances_of_other_pairs_Å": {"Cu–Al": 3.24}, "lowest_mixture_of_other_formulas": [{"formula": "CuAu3Al", "space_group": "Cmcm", "share_of_atoms": 0.462, "formation_energy_eV_per_atom": -0.223, "structure_is_from": "Alexandria"}, {"formula": "Cu2Au6Al", "space_group": "Fmmm", "share_of_atoms": 0.415, "formation_energy_eV_per_atom": -0.151, "structure_is_by_analogy": true}, {"formula": "Cu3Au4Al", "space_group": "I4/mmm", "share_of_atoms": 0.123, "formation_energy_eV_per_atom": -0.16, "structure_is_from": "Alexandria"}], "energy_above_that_mixture_meV_per_atom": 60}, "structure": {"cell": {"a": 8.413, "b": 12.688, "c": 4.148}, "sites": [["Cu", "2a", 0, 0, 0], ["Cu", "4h", 0.2393, 0, 0.5], ["Au", "4j", 0, 0.1361, 0.5], ["Au", "4j", 0, 0.3822, 0.5], ["Au", "8p", 0.251, 0.1286, 0], ["Al", "4i", 0, 0.2557, 0]], "relaxed_in": "r²SCAN", "before_relaxation": {"source": "a calculated one from the Alexandria database", "space_group": "Cmmm", "cell": {"a": 8.537, "b": 13.028, "c": 4.135}, "sites": [["Cu", "2a", 0, 0, 0], ["Cu", "4h", 0.2374, 0, 0.5], ["Au", "4j", 0, 0.1365, 0.5], ["Au", "4j", 0, 0.3851, 0.5], ["Au", "8p", 0.2493, 0.1312, 0], ["Al", "4i", 0, 0.2581, 0]]}}, "notes_on_the_results": {"notes": ["No lower state came from starting with parallel spins."]}, "run_times": {"relaxation_and_ground_state": ["The learned potential PET-MAD, first guess at the structure, which DFT may not use (13 atoms): 11 s on 4 vCPUs (AMD EPYC).", "r²SCAN single point, 4 runs (13 atoms): from 19 s (144 k-points, light settings) to 45 s (144 k-points, spin-polarised, light settings) on 4 vCPUs (Intel Xeon), summing to 2.1 min.", "r²SCAN single point (13 atoms, 384 k-points): 15 s on 16 vCPUs (Intel Xeon).", "r²SCAN relaxation, 3 runs (13 atoms): from 8 s (168 k-points, 2 steps) to 39 s (384 k-points, 8 steps) on 16 vCPUs (Intel Xeon), summing to 71 s.", "r²SCAN single point with band energies (13 atoms, 224 k-points, bands at 168 k-points): 28 s on 16 vCPUs (Intel Xeon).", "r²SCAN single point with density of states (13 atoms, 105 k-points, 840-point k-mesh for the density of states): 18 s on 16 vCPUs (Intel Xeon).", "r²SCAN+SOC single point with density of states (13 atoms, 105 k-points, 840-point k-mesh for the density of states): 61 s on 16 vCPUs (Intel Xeon).", "Together these used 61 vCPU-minutes."]}}